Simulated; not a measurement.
{"material": "amorphous Dy₂Si₂O₇ on 3C-SiC", "family": "amorphous insulators on silicon, germanium and other cubic channels", "design": {"channel": "3C-SiC", "host": "Dy", "guest": "Si", "share": 0.5, "nitrogen": 0}, "what": "one periodic stack of amorphous Dy₂Si₂O₇ and 3C-SiC(001), with two interfaces", "formula": "Dy16C60O76Si86", "method": "A stack is periodic, with two abrupt interfaces on 3C-SiC(001), and has no native oxide, interlayer, hydrogen or fixed charge. Both of the channel's faces end in Si. The insulator has just enough extra anions to take the electrons of the faces' cut bonds. The insulator was melted and quenched between the faces by the learned potential PET-MAD, with every mass set to 25 u, under restraints that keep the channel whole, its back bonds free of anions, the anions apart and the film unpolarised. Then r²SCAN relaxed it for up to about eight steps at one k-point, with the channel's inner planes held, and lined up the two sides by the potentials at their atoms. The insulator's edges are medians over 6 cells of the glass alone, which PET-MAD quenched and r²SCAN relaxed. They are from PBE0 with 1/ε∞ of exact exchange, in one snapshot of PET-MAD's zero-point and 300 K vibrations. The channel's edges are HSE06's at r²SCAN's lattice, with the valence edge raised as spin–orbit coupling raises r²SCAN's. The code is our DFT code, but for the channel's lattice and spin–orbit shift and the glass's ε∞, which are VASP's.", "check_against_measurements": {"summary": "This method failed its check, against internal photoemission from one group on 12 channels and photoemission from seven groups on silicon. Between channels, a change in the insulator's conduction edge over the channel's valence edge was 0.68 eV off (root mean square), where 0.5 was allowed and predicting no change gives 0.70. A change of insulator was 0.69 eV off for electrons, against 0.64, and 0.87 for holes, against 0.92. Without silica, both were about twice as far off as predicting no change. Against internal photoemission, the conduction edges of insulators other than silica lay 0.5 eV too low on silicon, on average, and 0.5 eV too high on germanium. Barriers for holes were 0.7 eV too high on average, and Al₂O₃'s and HfO₂'s on silicon 0.9 to 2.3 eV too high. Nine of the alloy channels weren't compared, SiGe among them. The channel's gap, which the barrier for electrons subtracts, is unchecked, as are the density, the permittivity and the bonds.", "properties": {}}, "known_limit": "Where our DFT code holds a lanthanide's 4f shell in the core, it uses pslibrary's PAW files with an added f projector. That projector was set by agreement with VASP, so a repeat in VASP isn't wholly independent.", "caveats": ["The potential feels no long-range field, and it sets where the ions near the interface end up, and so the interface's dipole. Melting eight pairs again in r²SCAN moved their mean barriers by up to 0.7 eV, and the standard errors leave that out.", "A stack has a gap if r²SCAN gives it over 0.3 eV at its one k-point. The others are averaged in, and the mean is unsound if they are the majority.", "The learned potential treated Dy as Y. DFT has Dy with its 4f shell in the core, so the edges leave out any 4f levels.", "By our own rule, a cell is partly crystallised if its cations' strongest Bragg peak is over half a perfect crystal's. Glassy ones have 0.15 to 0.4 of it, and some lie between.", "The hybrid's gaps of these glasses can miss those of real films by about 2 eV either way. Silica's is 9.9 eV against a measured 8.9 (Afanas'ev and Stesmans, 2000)."], "against_photoemission": "This very pair wasn't compared. In the check's SiO₂ on 3C-SiC, the insulator's conduction edge over the channel's valence edge is within 0.1 eV of one group's measured value, and the barrier for holes is 1.09 eV above what follows from that group's gap of the insulator. This design may miss by another amount.", "this_stack": {"electron_barrier_ev": 3.214, "hole_barrier_ev": 1.823, "r2scan_gap_at_one_k_point_ev": 2.662}, "mean_of_all_stacks": {"electron_barrier_ev": 3.267, "hole_barrier_ev": 1.771, "percent_with_a_gap": 100.0}, "partly_crystallised": false, "strongest_bragg_peak_of_the_cations": 0.265, "mean_atom_of_the_channel_faces": {"bonds_to_insulator_anions": 2.0, "bonds_to_insulator_cations": 0.0, "bonds_along_the_face": 0.0, "share_with_under_four_bonds": 0.0}, "largest_force_left_ev_angstrom": 0.045, "quench_ps": 13.8, "structure_from_learned_potential": {"lattice_angstrom": [[8.708, 4.354, 0.0], [-4.354, 8.708, 0.0], [0.0, 0.0, 31.259]], "sites_fractional": [["Si", 0.9978, 0.9962, 0.4167], ["Si", 0.2821, 0.0936, 0.4147], ["Si", 0.2058, 0.4015, 0.4138], ["Si", 0.4837, 0.4968, 0.4127], ["Si", 0.416, 0.807, 0.4116], ["Si", 0.7045, 0.9007, 0.4162], ["Si", 0.5596, 0.1963, 0.4191], ["Si", 0.924, 0.2963, 0.4227], ["Si", 0.7675, 0.5899, 0.4215], ["Si", 0.1398, 0.6976, 0.4242], ["C", 0.2466, 0.2483, 0.3811], ["C", 0.3491, 0.9509, 0.3803], ["C", 0.4503, 0.6508, 0.3794], ["C", 0.5405, 0.3462, 0.3818], ["C", 0.6454, 0.0546, 0.3853], ["C", 0.7492, 0.7444, 0.3842], ["C", 0.844, 0.4446, 0.3887], ["C", 0.9507, 0.1503, 0.3836], ["C", 0.0551, 0.8408, 0.3866], ["C", 0.1553, 0.5539, 0.3826], ["Si", 0.0969, 0.1996, 0.3473], ["Si", 0.198, 0.8966, 0.3479], ["Si", 0.299, 0.6012, 0.3463], ["Si", 0.3953, 0.2979, 0.3464], ["Si", 0.4999, 0.002, 0.3473], ["Si", 0.6023, 0.6991, 0.3468], ["Si", 0.6983, 0.3959, 0.3494], ["Si", 0.7984, 0.1029, 0.3493], ["Si", 0.9033, 0.7947, 0.35], ["Si", 0.9983, 0.5023, 0.3502], ["C", 0.15, 0.05, 0.3134], ["C", 0.45, 0.15, 0.3134], ["C", 0.35, 0.45, 0.3134], ["C", 0.65, 0.55, 0.3134], ["C", 0.55, 0.85, 0.3134], ["C", 0.85, 0.95, 0.3134], ["C", 0.75, 0.25, 0.3134], ["C", 0.05, 0.35, 0.3134], ["C", 0.95, 0.65, 0.3134], ["C", 0.25, 0.75, 0.3134], ["Si", 0.0, 0.0, 0.2786], ["Si", 0.3, 0.1, 0.2786], ["Si", 0.2, 0.4, 0.2786], ["Si", 0.5, 0.5, 0.2786], ["Si", 0.4, 0.8, 0.2786], ["Si", 0.7, 0.9, 0.2786], ["Si", 0.6, 0.2, 0.2786], ["Si", 0.9, 0.3, 0.2786], ["Si", 0.8, 0.6, 0.2786], ["Si", 0.1, 0.7, 0.2786], ["C", 0.25, 0.25, 0.2438], ["C", 0.35, 0.95, 0.2438], ["C", 0.45, 0.65, 0.2438], ["C", 0.55, 0.35, 0.2438], ["C", 0.65, 0.05, 0.2438], ["C", 0.75, 0.75, 0.2438], ["C", 0.85, 0.45, 0.2438], ["C", 0.95, 0.15, 0.2438], ["C", 0.05, 0.85, 0.2438], ["C", 0.15, 0.55, 0.2438], ["Si", 0.1, 0.2, 0.2089], ["Si", 0.2, 0.9, 0.2089], ["Si", 0.3, 0.6, 0.2089], ["Si", 0.4, 0.3, 0.2089], ["Si", 0.5, 1.0, 0.2089], ["Si", 0.6, 0.7, 0.2089], ["Si", 0.7, 0.4, 0.2089], ["Si", 0.8, 0.1, 0.2089], ["Si", 0.9, 0.8, 0.2089], ["Si", 1.0, 0.5, 0.2089], ["C", 0.15, 0.05, 0.1741], ["C", 0.45, 0.15, 0.1741], ["C", 0.35, 0.45, 0.1741], ["C", 0.65, 0.55, 0.1741], ["C", 0.55, 0.85, 0.1741], ["C", 0.85, 0.95, 0.1741], ["C", 0.75, 0.25, 0.1741], ["C", 0.05, 0.35, 0.1741], ["C", 0.95, 0.65, 0.1741], ["C", 0.25, 0.75, 0.1741], ["Si", 0.0, 0.0, 0.1393], ["Si", 0.3, 0.1, 0.1393], ["Si", 0.2, 0.4, 0.1393], ["Si", 0.5, 0.5, 0.1393], ["Si", 0.4, 0.8, 0.1393], ["Si", 0.7, 0.9, 0.1393], ["Si", 0.6, 0.2, 0.1393], ["Si", 0.9, 0.3, 0.1393], ["Si", 0.8, 0.6, 0.1393], ["Si", 0.1, 0.7, 0.1393], ["C", 0.25, 0.25, 0.1045], ["C", 0.35, 0.95, 0.1045], ["C", 0.45, 0.65, 0.1045], ["C", 0.55, 0.35, 0.1045], ["C", 0.65, 0.05, 0.1045], ["C", 0.75, 0.75, 0.1045], ["C", 0.85, 0.45, 0.1045], ["C", 0.95, 0.15, 0.1045], ["C", 0.05, 0.85, 0.1045], ["C", 0.15, 0.55, 0.1045], ["Si", 0.1013, 0.1982, 0.0704], ["Si", 0.1997, 0.9004, 0.0708], ["Si", 0.2988, 0.6021, 0.0701], ["Si", 0.4026, 0.3058, 0.0683], ["Si", 0.4994, 0.0066, 0.0705], ["Si", 0.5971, 0.7009, 0.0698], ["Si", 0.699, 0.4013, 0.0665], ["Si", 0.8019, 0.1002, 0.07], ["Si", 0.9002, 0.7943, 0.0704], ["Si", 0.9971, 0.4955, 0.0684], ["C", 0.1522, 0.0484, 0.0356], ["C", 0.4558, 0.1565, 0.0325], ["C", 0.3481, 0.457, 0.0341], ["C", 0.6397, 0.5542, 0.0309], ["C", 0.5473, 0.8573, 0.0375], ["C", 0.8527, 0.9456, 0.0376], ["C", 0.7569, 0.2474, 0.0307], ["C", 0.0523, 0.3432, 0.0343], ["C", 0.9433, 0.6438, 0.0323], ["C", 0.247, 0.7533, 0.0359], ["Si", 0.0056, 0.9804, 0.0034], ["Si", 0.2989, 0.108, 0.0012], ["Si", 0.2009, 0.4007, 0.0003], ["Si", 0.4748, 0.5341, 0.9948], ["Si", 0.3935, 0.8219, 0.0034], ["Si", 0.7005, 0.8997, 0.0056], ["Si", 0.6119, 0.184, 0.9957], ["Si", 0.9222, 0.2666, 0.9971], ["Si", 0.782, 0.6204, 0.9965], ["Si", 0.1006, 0.6939, 0.0012], ["O", 0.8243, 0.8315, 0.5155], ["Si", 0.5592, 0.0123, 0.5514], ["Dy", 0.8764, 0.3433, 0.7311], ["O", 0.0206, 0.3525, 0.5676], ["O", 0.6328, 0.1091, 0.6615], ["O", 0.5581, 0.8439, 0.441], ["O", 0.082, 0.4644, 0.7559], ["O", 0.0623, 0.8136, 0.6417], ["Si", 0.7284, 0.2251, 0.4982], ["Si", 0.8712, 0.4498, 0.9189], ["O", 0.1483, 0.6215, 0.6896], ["O", 0.5313, 0.2021, 0.8652], ["O", 0.6095, 0.5535, 0.4428], ["O", 0.9282, 0.8985, 0.748], ["Si", 0.5278, 0.2235, 0.8131], ["Si", 0.1631, 0.4627, 0.7092], ["O", 0.731, 0.7406, 0.6609], ["Si", 0.2537, 0.795, 0.8087], ["O", 0.5771, 0.8176, 0.7931], ["O", 0.3412, 0.8074, 0.6541], ["O", 0.3473, 0.1637, 0.6563], ["Dy", 0.6302, 0.53, 0.6786], ["O", 0.8514, 0.3659, 0.8028], ["O", 0.6537, 0.9398, 0.5879], ["Dy", 0.0952, 0.1345, 0.6619], ["O", 0.695, 0.6089, 0.5375], ["O", 0.6112, 0.2554, 0.9498], ["O", 0.8693, 0.1209, 0.8516], ["O", 0.4191, 0.1338, 0.4411], ["O", 0.0529, 0.8401, 0.9766], ["Dy", 0.5555, 0.4292, 0.8923], ["O", 0.8264, 0.6979, 0.8084], ["Si", 0.7801, 0.1812, 0.6533], ["O", 0.746, 0.7722, 0.9762], ["O", 0.3481, 0.9631, 0.9764], ["O", 0.0975, 0.6324, 0.4685], ["O", 0.8493, 0.95, 0.4391], ["Dy", 0.4878, 0.1804, 0.716], ["O", 0.1424, 0.0461, 0.4409], ["O", 0.7322, 0.3285, 0.5364], ["O", 0.5599, 0.6397, 0.8559], ["O", 0.9812, 0.136, 0.7799], ["Dy", 0.1474, 0.5023, 0.5235], ["Dy", 0.8783, 0.9577, 0.568], ["O", 0.6599, 0.0286, 0.9745], ["Dy", 0.8256, 0.447, 0.5809], ["O", 0.5203, 0.9372, 0.719], ["Dy", 0.9892, 0.5589, 0.8251], ["Si", 0.9483, 0.2373, 0.8223], ["O", 0.2066, 0.289, 0.5161], ["O", 0.2475, 0.2516, 0.9762], ["O", 0.8178, 0.5598, 0.7232], ["O", 0.4633, 0.127, 0.5755], ["Si", 0.5333, 0.8, 0.8461], ["O", 0.5172, 0.3983, 0.8151], ["Dy", 0.6653, 0.5603, 0.785], ["Dy", 0.9188, 0.7415, 0.6962], ["O", 0.5383, 0.658, 0.7311], ["Si", 0.203, 0.7226, 0.6476], ["O", 0.3696, 0.8402, 0.8446], ["Dy", 0.7781, 0.9444, 0.8039], ["Dy", 0.2729, 0.3932, 0.7931], ["O", 0.6197, 0.2679, 0.4612], ["Si", 0.1035, 0.217, 0.5491], ["O", 0.3694, 0.5695, 0.5428], ["O", 0.7716, 0.5355, 0.9519], ["O", 0.2018, 0.6398, 0.8184], ["O", 0.327, 0.7935, 0.7619], ["O", 0.6793, 0.0775, 0.5186], ["O", 0.3458, 0.4521, 0.4405], ["O", 0.5133, 0.585, 0.6193], ["O", 0.1326, 0.9121, 0.802], ["O", 0.8429, 0.6167, 0.4657], ["O", 0.9547, 0.6077, 0.5461], ["Si", 0.4845, 0.8064, 0.7477], ["O", 0.9526, 0.1118, 0.9752], ["O", 0.009, 0.0911, 0.5349], ["O", 0.8785, 0.1556, 0.6951], ["O", 0.9455, 0.3484, 0.9529], ["O", 0.6389, 0.9138, 0.8656], ["O", 0.8647, 0.2316, 0.4669], ["O", 0.0748, 0.3534, 0.6814], ["O", 0.7671, 0.3604, 0.8894], ["Si", 0.3788, 0.5339, 0.5945], ["O", 0.6298, 0.357, 0.7257], ["O", 0.9702, 0.5444, 0.8922], ["O", 0.4437, 0.6919, 0.9758], ["O", 0.4521, 0.4571, 0.9507], ["O", 0.2932, 0.7601, 0.4429], ["O", 0.1938, 0.1577, 0.5921], ["O", 0.0701, 0.3586, 0.441], ["O", 0.1533, 0.0371, 0.7215], ["O", 0.7636, 0.3513, 0.6448], ["O", 0.0902, 0.3185, 0.8334], ["Dy", 0.5575, 0.8785, 0.6492], ["O", 0.6425, 0.1312, 0.7888], ["Si", 0.0606, 0.9956, 0.761], ["Si", 0.8355, 0.6704, 0.5157], ["Si", 0.3522, 0.204, 0.6059], ["O", 0.3861, 0.1972, 0.7855], ["O", 0.2316, 0.6035, 0.6104], ["O", 0.3651, 0.3683, 0.6], ["O", 0.8861, 0.1175, 0.618], ["Dy", 0.5166, 0.6974, 0.5087], ["Dy", 0.702, 0.1166, 0.9008], ["O", 0.4701, 0.8965, 0.5284], ["O", 0.315, 0.409, 0.7227], ["O", 0.1511, 0.5492, 0.9768]]}, "structure_after_r2scan": {"lattice_angstrom": [[8.708, 4.354, 0.0], [-4.354, 8.708, 0.0], [0.0, 0.0, 31.259]], "sites_fractional": [["Si", 0.9988, 0.996, 0.4173], ["Si", 0.2851, 0.0943, 0.4152], ["Si", 0.2087, 0.4015, 0.4132], ["Si", 0.4868, 0.4975, 0.4137], ["Si", 0.4155, 0.8061, 0.4132], ["Si", 0.7042, 0.9015, 0.4164], ["Si", 0.5633, 0.1975, 0.4192], ["Si", 0.9292, 0.2969, 0.4234], ["Si", 0.7719, 0.5964, 0.4227], ["Si", 0.1379, 0.6969, 0.4234], ["C", 0.2487, 0.2479, 0.381], ["C", 0.3506, 0.9504, 0.3811], ["C", 0.4515, 0.6509, 0.3804], ["C", 0.5416, 0.3474, 0.3821], ["C", 0.6459, 0.0548, 0.3853], ["C", 0.7488, 0.7459, 0.3842], ["C", 0.8479, 0.4474, 0.3902], ["C", 0.9518, 0.1508, 0.3841], ["C", 0.0546, 0.8407, 0.3867], ["C", 0.157, 0.5534, 0.3821], ["Si", 0.0979, 0.1997, 0.3476], ["Si", 0.199, 0.8966, 0.3485], ["Si", 0.3008, 0.6016, 0.3465], ["Si", 0.397, 0.2983, 0.3465], ["Si", 0.5, 0.002, 0.3477], ["Si", 0.6023, 0.6994, 0.3472], ["Si", 0.6997, 0.3973, 0.3501], ["Si", 0.7993, 0.103, 0.3496], ["Si", 0.9028, 0.7956, 0.3501], ["Si", 0.9999, 0.5025, 0.3504], ["C", 0.15, 0.05, 0.3134], ["C", 0.45, 0.15, 0.3134], ["C", 0.35, 0.45, 0.3134], ["C", 0.65, 0.55, 0.3134], ["C", 0.55, 0.85, 0.3134], ["C", 0.85, 0.95, 0.3134], ["C", 0.75, 0.25, 0.3134], ["C", 0.05, 0.35, 0.3134], ["C", 0.95, 0.65, 0.3134], ["C", 0.25, 0.75, 0.3134], ["Si", 0.0, 0.0, 0.2786], ["Si", 0.3, 0.1, 0.2786], ["Si", 0.2, 0.4, 0.2786], ["Si", 0.5, 0.5, 0.2786], ["Si", 0.4, 0.8, 0.2786], ["Si", 0.7, 0.9, 0.2786], ["Si", 0.6, 0.2, 0.2786], ["Si", 0.9, 0.3, 0.2786], ["Si", 0.8, 0.6, 0.2786], ["Si", 0.1, 0.7, 0.2786], ["C", 0.25, 0.25, 0.2438], ["C", 0.35, 0.95, 0.2438], ["C", 0.45, 0.65, 0.2438], ["C", 0.55, 0.35, 0.2438], ["C", 0.65, 0.05, 0.2438], ["C", 0.75, 0.75, 0.2438], ["C", 0.85, 0.45, 0.2438], ["C", 0.95, 0.15, 0.2438], ["C", 0.05, 0.85, 0.2438], ["C", 0.15, 0.55, 0.2438], ["Si", 0.1, 0.2, 0.2089], ["Si", 0.2, 0.9, 0.2089], ["Si", 0.3, 0.6, 0.2089], ["Si", 0.4, 0.3, 0.2089], ["Si", 0.5, 1.0, 0.2089], ["Si", 0.6, 0.7, 0.2089], ["Si", 0.7, 0.4, 0.2089], ["Si", 0.8, 0.1, 0.2089], ["Si", 0.9, 0.8, 0.2089], ["Si", 1.0, 0.5, 0.2089], ["C", 0.15, 0.05, 0.1741], ["C", 0.45, 0.15, 0.1741], ["C", 0.35, 0.45, 0.1741], ["C", 0.65, 0.55, 0.1741], ["C", 0.55, 0.85, 0.1741], ["C", 0.85, 0.95, 0.1741], ["C", 0.75, 0.25, 0.1741], ["C", 0.05, 0.35, 0.1741], ["C", 0.95, 0.65, 0.1741], ["C", 0.25, 0.75, 0.1741], ["Si", 0.0, 0.0, 0.1393], ["Si", 0.3, 0.1, 0.1393], ["Si", 0.2, 0.4, 0.1393], ["Si", 0.5, 0.5, 0.1393], ["Si", 0.4, 0.8, 0.1393], ["Si", 0.7, 0.9, 0.1393], ["Si", 0.6, 0.2, 0.1393], ["Si", 0.9, 0.3, 0.1393], ["Si", 0.8, 0.6, 0.1393], ["Si", 0.1, 0.7, 0.1393], ["C", 0.25, 0.25, 0.1045], ["C", 0.35, 0.95, 0.1045], ["C", 0.45, 0.65, 0.1045], ["C", 0.55, 0.35, 0.1045], ["C", 0.65, 0.05, 0.1045], ["C", 0.75, 0.75, 0.1045], ["C", 0.85, 0.45, 0.1045], ["C", 0.95, 0.15, 0.1045], ["C", 0.05, 0.85, 0.1045], ["C", 0.15, 0.55, 0.1045], ["Si", 0.1014, 0.1983, 0.0704], ["Si", 0.1996, 0.9005, 0.0707], ["Si", 0.2991, 0.602, 0.0699], ["Si", 0.4031, 0.3054, 0.0681], ["Si", 0.5, 0.0066, 0.0701], ["Si", 0.5972, 0.7007, 0.0695], ["Si", 0.6995, 0.4012, 0.0665], ["Si", 0.8021, 0.1002, 0.0699], ["Si", 0.8998, 0.7949, 0.0703], ["Si", 0.9974, 0.4958, 0.0685], ["C", 0.1518, 0.0487, 0.0357], ["C", 0.4573, 0.157, 0.0321], ["C", 0.3488, 0.4567, 0.0341], ["C", 0.641, 0.5535, 0.0309], ["C", 0.5472, 0.8571, 0.0373], ["C", 0.8523, 0.9459, 0.0376], ["C", 0.758, 0.248, 0.0311], ["C", 0.0527, 0.3438, 0.0348], ["C", 0.9434, 0.6441, 0.0325], ["C", 0.247, 0.7534, 0.0361], ["Si", 0.005, 0.9812, 0.0034], ["Si", 0.2994, 0.1074, 0.0014], ["Si", 0.201, 0.4005, 0.0007], ["Si", 0.4764, 0.5325, 0.9949], ["Si", 0.3935, 0.8208, 0.0034], ["Si", 0.6999, 0.9005, 0.0054], ["Si", 0.6155, 0.1858, 0.9951], ["Si", 0.9232, 0.2679, 0.9977], ["Si", 0.7832, 0.6206, 0.9967], ["Si", 0.1006, 0.6947, 0.0016], ["O", 0.9034, 0.8392, 0.5229], ["Si", 0.6092, 0.0101, 0.556], ["Dy", 0.9179, 0.362, 0.733], ["O", 0.0604, 0.344, 0.5633], ["O", 0.6844, 0.1122, 0.6638], ["O", 0.5591, 0.8443, 0.4424], ["O", 0.1143, 0.4884, 0.7589], ["O", 0.0849, 0.8138, 0.6358], ["Si", 0.7363, 0.2269, 0.4977], ["Si", 0.8867, 0.4558, 0.9197], ["O", 0.1758, 0.6505, 0.6919], ["O", 0.5596, 0.2077, 0.8654], ["O", 0.6147, 0.5517, 0.4437], ["O", 0.9631, 0.9152, 0.7505], ["Si", 0.5589, 0.2322, 0.8137], ["Si", 0.1975, 0.4941, 0.7128], ["O", 0.7652, 0.7531, 0.6626], ["Si", 0.2918, 0.81, 0.8099], ["O", 0.6158, 0.8272, 0.7943], ["O", 0.3629, 0.8303, 0.6517], ["O", 0.3988, 0.1844, 0.6621], ["Dy", 0.671, 0.5406, 0.6791], ["O", 0.8884, 0.38, 0.8045], ["O", 0.7205, 0.9539, 0.5903], ["Dy", 0.1422, 0.1657, 0.6652], ["O", 0.743, 0.6252, 0.5439], ["O", 0.6282, 0.2606, 0.9497], ["O", 0.9044, 0.1338, 0.852], ["O", 0.4225, 0.1367, 0.4412], ["O", 0.0522, 0.8405, 0.9771], ["Dy", 0.5769, 0.4346, 0.894], ["O", 0.8633, 0.7099, 0.8101], ["Si", 0.8274, 0.1912, 0.6546], ["O", 0.7447, 0.7713, 0.9767], ["O", 0.347, 0.9621, 0.977], ["O", 0.0909, 0.6251, 0.4663], ["O", 0.8492, 0.9496, 0.4396], ["Dy", 0.5476, 0.1784, 0.7187], ["O", 0.1443, 0.0467, 0.4407], ["O", 0.7421, 0.3311, 0.536], ["O", 0.5924, 0.6482, 0.8568], ["O", 0.0254, 0.155, 0.7809], ["Dy", 0.1849, 0.4905, 0.5177], ["Dy", 0.9549, 0.9378, 0.5814], ["O", 0.6607, 0.0299, 0.9744], ["Dy", 0.8654, 0.4366, 0.578], ["O", 0.5623, 0.9363, 0.7178], ["Dy", 0.0269, 0.5727, 0.8281], ["Si", 0.9863, 0.2513, 0.8237], ["O", 0.256, 0.2796, 0.5167], ["O", 0.2473, 0.251, 0.977], ["O", 0.8553, 0.5758, 0.7233], ["O", 0.5109, 0.1185, 0.5835], ["Si", 0.57, 0.8094, 0.8472], ["O", 0.5522, 0.4069, 0.8166], ["Dy", 0.7037, 0.5658, 0.787], ["Dy", 0.9508, 0.7591, 0.6981], ["O", 0.5779, 0.6612, 0.7334], ["Si", 0.2319, 0.7348, 0.6467], ["O", 0.408, 0.8557, 0.8457], ["Dy", 0.8164, 0.9515, 0.8063], ["Dy", 0.3109, 0.41, 0.7943], ["O", 0.6299, 0.27, 0.4602], ["Si", 0.157, 0.2098, 0.5515], ["O", 0.4006, 0.5724, 0.5451], ["O", 0.7794, 0.537, 0.9516], ["O", 0.237, 0.6574, 0.8214], ["O", 0.3675, 0.8029, 0.7635], ["O", 0.689, 0.078, 0.5152], ["O", 0.3466, 0.4534, 0.4413], ["O", 0.5444, 0.6159, 0.6217], ["O", 0.1722, 0.9281, 0.8027], ["O", 0.8325, 0.6484, 0.4675], ["O", 0.9953, 0.5891, 0.5427], ["Si", 0.5251, 0.8109, 0.7486], ["O", 0.9517, 0.1127, 0.9751], ["O", 0.079, 0.0691, 0.5441], ["O", 0.9249, 0.1756, 0.697], ["O", 0.9531, 0.35, 0.9538], ["O", 0.6772, 0.9216, 0.8671], ["O", 0.8755, 0.2316, 0.4682], ["O", 0.1153, 0.3803, 0.6846], ["O", 0.7875, 0.366, 0.8889], ["Si", 0.4168, 0.545, 0.5973], ["O", 0.6765, 0.3679, 0.7276], ["O", 0.9886, 0.5521, 0.8948], ["O", 0.442, 0.6897, 0.9762], ["O", 0.4601, 0.4543, 0.9507], ["O", 0.2881, 0.7603, 0.4429], ["O", 0.247, 0.1822, 0.5977], ["O", 0.0776, 0.3566, 0.4421], ["O", 0.1888, 0.0465, 0.7216], ["O", 0.8025, 0.3597, 0.6444], ["O", 0.1262, 0.3351, 0.8357], ["Dy", 0.5903, 0.8821, 0.6462], ["O", 0.6732, 0.138, 0.7892], ["Si", 0.0979, 0.0111, 0.7621], ["Si", 0.8814, 0.6807, 0.5178], ["Si", 0.4079, 0.216, 0.6111], ["O", 0.4199, 0.2121, 0.7846], ["O", 0.2676, 0.6015, 0.6154], ["O", 0.4345, 0.3788, 0.6035], ["O", 0.9396, 0.1302, 0.6206], ["Dy", 0.5609, 0.6903, 0.5125], ["Dy", 0.732, 0.1272, 0.9014], ["O", 0.5203, 0.8806, 0.5403], ["O", 0.3503, 0.4495, 0.7265], ["O", 0.1516, 0.5499, 0.9778]]}, "definitions": "The barrier for holes is the channel's valence edge less the insulator's, and that for electrons is the insulator's conduction edge less the channel's. By our own rule, the glass's valence edge passes over one filled level for every 20 anions, which in oxides usually puts it 0.2 to 0.7 eV under the highest, and with nitrogen can put it further. Its conduction edge passes over up to as many empty levels that are spread over fewer than ten atoms.", "run_times": ["r²SCAN and HSE06 on the channel's crystal in our DFT code (8 atoms): 9 s on 16 vCPUs (AMD EPYC).", "melt, quench and vibrations of the glass with PET-MAD, 6 runs (110 atoms): 1,764 to 3,794 s each on 4 vCPUs (AMD EPYC).", "r²SCAN relaxation of the glass in our DFT code, 6 runs (110 atoms): 126 to 556 s each on 16 vCPUs (AMD EPYC, Intel Xeon).", "levels of the glass in our DFT code, once with HSE06 and twice with dielectric-dependent PBE0, 6 runs (110 atoms): 210 to 660 s each on 16 vCPUs (AMD EPYC, Intel Xeon).", "melt and quench of the insulator on the channel with PET-MAD, 10 runs (238 atoms): 694 to 1,422 s each on 16 vCPUs (AMD EPYC, Intel Xeon).", "r²SCAN relaxation of the stack in our DFT code, 10 runs (238 atoms): 95 to 222 s each on 16 vCPUs (AMD EPYC, Intel Xeon)."]}